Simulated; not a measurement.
{"series": "TiI3*, on the clean faces of conductors", "what_changes": "the face", "about": "These values are gathered from the members' own records, and the series may have further members that aren't given here. A pair of members is compared in the methods that have both. The methods disagree on it if two put it in opposite orders, each by more than any stated margin, and it's otherwise too close to tell if one is within that margin. Signs are counted likewise. A percentage is null where the mean size is within the margin. Agreement between methods doesn't show that they're right.", "quantities": [{"quantity": "the energy of TiI3(g) → TiI3*, in eV", "methods_and_checks": ["Plane-wave PAW DFT. rev-vdW-DF2 made the structures and vibrations, from starts that learned potentials proposed, and r²SCAN+rVV10, optB88-vdW and RPBE are single points on those structures. optB88-vdW is close kin to rev-vdW-DF2, so their agreement shows little, and RPBE has no dispersion, so it binds large fragments too weakly. A star marks what is adsorbed. Each fragment is alone in its cell on a clean face, where a film that grows is crowded and rough. Energies are electronic, with no zero-point energy unless they say so. Against 9 binding energies of H, O and small molecules on Ru, Rh and Ir, derived from measurements, the mean absolute error was 0.33 eV (29% of the mean size) in rev-vdW-DF2, 0.49 (43%) in r²SCAN+rVV10, 0.33 (29%) in optB88-vdW and 0.29 (25%) in RPBE. In rev-vdW-DF2, all of them were too strong. RPBE's error is mostly that of NH₃ and two alkanes, which it binds too weakly or not at all. In rev-vdW-DF2, 7 differences between them of over 0.2 eV (0.61 on average) were 25% off, and 100% had the right sign. So rev-vdW-DF2 missed our pass mark (0.2 eV and 25%, with differences under 50% off and 85% right in sign). Trends between faces are barely tested. No measured case had a halogen, a precursor or a large ligand, or was on Mo or a compound. In all 26 whole reactions that were checked against tabulated enthalpies (of metal halides, carbonyls and RuO₄), all four methods put the way from the gaseous precursor to the film too far uphill, by a mean 1.6 to 1.9 eV a molecule (47% to 57% of the mean size). Their spread doesn't show this error, and how it's shared among the steps is unknown."], "members": [{"member": "Al₃Ti(110)", "rev-vdW-DF2": -3.04, "r²SCAN+rVV10": -3.02, "optB88-vdW": -2.97, "RPBE": -1.77}, {"member": "C49-TiSi₂(021)", "rev-vdW-DF2": -3.08, "r²SCAN+rVV10": -2.84, "optB88-vdW": -2.88, "RPBE": -1.33}, {"member": "C54-TiSi₂(111)", "rev-vdW-DF2": -2.93, "r²SCAN+rVV10": -2.78, "optB88-vdW": -2.77, "RPBE": -1.29}, {"member": "C54-TiSi₂(131)", "rev-vdW-DF2": -4.66, "r²SCAN+rVV10": -4.65, "optB88-vdW": -4.57, "RPBE": -2.96}, {"member": "TiN(100)", "rev-vdW-DF2": -3.56, "r²SCAN+rVV10": -3.85, "optB88-vdW": -3.65, "RPBE": -1.86}, {"member": "TiSi(210)", "rev-vdW-DF2": -3.79, "r²SCAN+rVV10": -3.67, "optB88-vdW": -3.71, "RPBE": -2.11}, {"member": "Ti₅Si₃(0001)", "note": "It has no spin in r²SCAN+rVV10, which would make the slab a stronger magnet. Its energy includes rev-vdW-DF2's change with spin less the clean slab's, of -0.06 eV. ", "rev-vdW-DF2": -4.95, "optB88-vdW": -4.84, "RPBE": -3.4}, {"member": "γ-TiAl(110)", "rev-vdW-DF2": -3.09, "r²SCAN+rVV10": -3.0, "optB88-vdW": -3.04, "RPBE": -1.87}], "agreement": {"margin": 0.05, "all methods but RPBE": {"on_each_member's_sign": {"agree": 8, "disagree": 0}, "on_each_pair's_order": {"agree": 24, "disagree": 1, "too_close_to_tell": 3}}, "all methods": {"on_each_member's_sign": {"agree": 8, "disagree": 0}, "on_each_pair's_order": {"agree": 22, "disagree": 1, "too_close_to_tell": 5}}, "optB88-vdW against rev-vdW-DF2": {"on_each_member's_sign": {"agree": 8, "disagree": 0}, "on_each_pair's_order": {"agree": 25, "disagree": 0, "too_close_to_tell": 3}, "mean_difference": 0.0838, "mean_absolute_difference_as_percent_of_the_mean_size": 2.9, "mean_absolute_difference_in_changes_between_members_as_percent_of_their_mean_size": 10.9}, "r²SCAN+rVV10 against rev-vdW-DF2": {"on_each_member's_sign": {"agree": 7, "disagree": 0}, "on_each_pair's_order": {"agree": 17, "disagree": 1, "too_close_to_tell": 3}, "mean_difference": 0.0486, "mean_absolute_difference_as_percent_of_the_mean_size": 3.8, "mean_absolute_difference_in_changes_between_members_as_percent_of_their_mean_size": 27.5}, "RPBE against rev-vdW-DF2": {"on_each_member's_sign": {"agree": 8, "disagree": 0}, "on_each_pair's_order": {"agree": 23, "disagree": 0, "too_close_to_tell": 5}, "mean_difference": 1.56, "mean_absolute_difference_as_percent_of_the_mean_size": 43.0, "mean_absolute_difference_in_changes_between_members_as_percent_of_their_mean_size": 25.6}}}]}